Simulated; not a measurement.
{"formula": "Cs4TlPu3O12", "space_group": "C2/m", "property": "relaxed structure and formation energy", "method": {"name": "r²SCAN", "program": "dft", "known_error": "On compounds of Pa to Cm in our tests, with or without rVV10, it missed over 50 measured formation enthalpies by 0.07 to 0.08 eV per atom and 147 volumes by 2.2% on average."}, "notes": ["A learned potential took the relaxation's first steps, and DFT finished it. No distortion of lower symmetry was looked for, except any that an order of spins or orbitals brings, so the crystal may be unstable against one.", "The values with spin–orbit coupling rest on a further run, with no atom moved and the spins started along c. All the others leave it out. With Pa to Cm we haven't tested the coupling's effect on the formation energy against measurement, and it can differ much between functionals and between programs.", "The hull is built from a list of measured and predicted phases of these elements, in the same method. Most of those were relaxed by a learned potential and then loosely by DFT, which in a few left the potential's cell as it was.", "In our tests the cohesive energies of Th to Cm missed by up to 1 eV per atom.", "Without spin–orbit coupling, which lowers free atoms of Tl, Pb, Bi and Po, the cohesive energy is too high.", "The density takes Pu's mass number as 244.", "A label such as Cs1 counts that element's sites, in the structure's order.", "The formation energy is relative to bcc Cs, hcp Tl, distorted δ-Pu (not its usual form, antiferromagnetic in r²SCAN, unlike the real metal) and O₂ molecules.", "Our list of phases has no other structure of this formula, so none was compared.", "A partly filled 5f shell has several states in r²SCAN, and a calculation can end in one that is up to 0.1 eV per atom above the lowest, with another gap and another ranking of the magnetic orders. An order of the 5f electrons can distort a crystal far more here than it really does: in our tests it strained a cubic one by 3.5%.", "The moments on plutonium are the spins alone, without the orbital moment, which opposes the spin and is usually as large or larger. The real moments on plutonium, and their order, may be quite different, or they may vanish.", "Plutonium has no stable isotope, so this crystal is radioactive.", "r²SCAN can choose the wrong magnetic order, or give one to a crystal that really has none."], "caution": "Some of these results are doubtful; see the notes after them.", "structure": {"cell": {"a": 8.926, "b": 12.69, "c": 7.751, "beta": 125.01}, "sites": [["Cs", "2a", 0, 0, 0], ["Cs", "2b", 0, 0.5, 0], ["Cs", "4f", 0.25, 0.25, 0.5], ["Tl", "2c", 0, 0, 0.5], ["Pu", "2d", 0, 0.5, 0.5], ["Pu", "4e", 0.25, 0.25, 0], ["O", "4g", 0, 0.2497, 0], ["O", "4i", 0.2932, 0, 0.4995], ["O", "8j", 0.1189, 0.3808, 0.7383], ["O", "8j", 0.1463, 0.1488, 0.7975]], "relaxed_in": "r²SCAN", "before_relaxation": {"source": "a calculated one from the Alexandria database", "space_group": "Im-3m", "cell": {"a": 9.035}, "sites": [["Cs", "8c", 0.25, 0.25, 0.25], ["Tl", "2a", 0, 0, 0], ["Pu", "6b", 0, 0.5, 0.5], ["O", "12d", 0.25, 0, 0.5], ["O", "12e", 0.2945, 0, 0]]}}, "values": {"formation_energy_eV_per_atom": -2.339, "energy_above_hull_meV_per_atom": 31, "cohesive_energy_eV_per_atom": 4.77, "band_gap_eV": 0.65, "gap_is_direct": false, "least_direct_gap_eV": 0.73, "density_g_per_cm3": 7.67, "volume_Å3_per_atom": 17.98, "magnetic_order": "ferrimagnetic", "kind_of_order_is_decided_in_this_method": false, "net_moment_μB_per_formula_unit": 3.0, "formation_energy_with_spin_orbit_eV_per_atom": -2.395, "band_gap_with_spin_orbit_eV": 0.57, "dimensions_of_bonding": 3, "is_polar": false, "nearest_neighbours_Å": {"Pu–O": 1.82, "Tl–O": 2.62, "Cs–O": 3.16}, "neighbours": {"Cs1, Cs2 and Cs3": "12 O at 3.16 to 3.21 Å [CsO₁₂ cuboctahedron]", "Tl": "6 O (2 at 2.62 and 4 at 2.67 Å) [TlO₆ octahedron]", "Pu1": "6 O (2 at 1.84 and 4 at 2.14 Å, the nearest two 180° apart) [PuO₆ octahedron, uneven bonds]", "Pu2": "6 O (2 at 1.82, 2 at 2.23 and 2 at 2.35 Å, the nearest two 180° apart) [PuO₆ octahedron, uneven bonds]", "O1 and O3": "2 Pu at 2.14 to 2.35 Å (180° apart) and 4 Cs at 3.16 to 3.18 Å", "O2 and O4": "1 Pu at 1.82 to 1.84 Å, 1 Tl at 2.62 to 2.67 Å and 4 Cs at 3.18 to 3.21 Å"}, "shortest_distances_of_other_pairs_Å": {"Cs–Tl": 3.88, "Cs–Pu": 3.88}, "lowest_mixture_of_other_formulas": [{"formula": "Cs2PuO4", "space_group": "I4/mmm", "share_of_atoms": 0.525, "formation_energy_eV_per_atom": -2.454, "structure_is_from": "the Materials Project"}, {"formula": "Cs2Pu2O7", "space_group": "C2/m", "share_of_atoms": 0.275, "formation_energy_eV_per_atom": -2.598, "structure_is_by_analogy": true}, {"formula": "Tl2O3", "space_group": "Ia-3", "share_of_atoms": 0.125, "formation_energy_eV_per_atom": -0.783, "structure_is_from": "the Materials Project"}, {"formula": "PuO2", "space_group": "Fm-3m", "share_of_atoms": 0.075, "formation_energy_eV_per_atom": -3.581, "structure_is_from": "the Materials Project"}], "energy_above_that_mixture_meV_per_atom": 31}, "notes_on_the_results": {"notes": ["The crystal's structure is within 0.1 Å of space group I4/mmm.", "The crystal's relaxation began in space group Im-3m with 20 atoms in the primitive cell, and didn't keep that symmetry.", "Through its 6 O, Tl shares corners with 6 Pu. Through its 6 O, each Pu shares corners with 2 Tl and 4 Pu (Pu–O–Pu 180°). That count leaves out Cs.", "The magnetic order is undecided, since the lowest states are too close to rank with confidence.", "The starting structure's symmetry leaves electrons in a partly filled degenerate level, so strains that split it were tried too, and led to this state.", "Spin–orbit coupling, which the search of orders leaves out, splits an f shell's levels by itself, so the real crystal may gain nothing by distorting.", "The band gap is indirect, from the zone-boundary point k = (0, 1, 0) to Γ. Both edges of the gap belong to the majority spin. The least direct gap within one spin lies at Γ. r²SCAN puts the filled 5f levels of plutonium too high and the empty ones too low, so the real gap may be much wider than r²SCAN's, as it was by 1.5 to 2 eV in our tests of three dioxides. Here k is in the reciprocal axes of the conventional cell.", "Spin–orbit coupling changes the gap by at most a third, and on average narrows the direct gaps by under a third of the least one, so the bands are taken not to be inverted by it."]}, "run_times": {"relaxation_and_ground_state": ["The learned potential PET-OMat, first guess at the structure, which DFT may not use (20 atoms): 10 s on 4 vCPUs (Intel Xeon).", "r²SCAN single point, 10 runs (20 atoms): from 27 s (3×3×3 k-mesh, spin-polarised) to 95 s (4×4×4 k-mesh, spin-polarised, light settings) on 4 vCPUs (Intel Xeon), summing to 9.2 min.", "r²SCAN single point, 36 runs (spin-polarised): from 16 s (20 atoms, 3×3×3 k-mesh) to 15 min (40 atoms, 64 k-points, light settings) on 16 vCPUs (Intel Xeon), summing to 1.8 h.", "r²SCAN relaxation, 5 runs (spin-polarised): from 47 s (20 atoms, 5×5×5 k-mesh, 5 steps) to 8.4 min (40 atoms, 32 k-points, 7 steps) on 16 vCPUs (Intel Xeon), summing to 21 min.", "r²SCAN single point with band energies, 3 runs (20 atoms, spin-polarised): from 43 s (36 k-points, bands at 16 k-points) to 1.9 min (105 k-points, bands at 105 k-points) on 16 vCPUs (Intel Xeon), summing to 4.0 min.", "r²SCAN+SOC single point with band energies, 2 runs (20 atoms, 36 k-points): 4.5 min (bands at 16 k-points) and 18 min (with a search for the band edges over many further k-points) on 16 vCPUs (Intel Xeon).", "Together these used 42 vCPU-hours."]}}